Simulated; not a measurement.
{"formula": "FeAsS", "space_group": "P2_1/c", "property": "Seebeck coefficient against doping and temperature", "of": {"carriers": "holes"}, "method": {"name": "Boltzmann equation at a constant relaxation time, on HSE06's bands with spin–orbit coupling, as our own script fitted them to its levels and r²SCAN's", "program": "The DFT code and BoltzTraP2 26.3.1", "known_error": "In our tests on 16 doped crystals with gaps under 1 eV in r²SCAN, it missed 66 measured coefficients by 20 μV/K in the median, and nine in ten by under 70."}, "notes": ["BoltzTraP2 interpolated the bands from 406 k-points that symmetry leaves distinct, and misses further points near the edges by about 3 meV.", "Each mass is that of one parabolic band with as many holes and the same conductivity or Seebeck coefficient. Those are of the holes alone, and count the undoped crystal's own among them.", "The values without an axis are for grains of all orientations side by side. In so low a symmetry the axes are the conductivity's principal ones, which are found anew at each doping and temperature.", "While one sign of carrier conducts, the coefficient depends on how the relaxation time changes with energy, and not on its length. The second set of values has scattering in proportion to the density of states, which in doped crystals missed measurements by more, nearly always falling short, and sometimes had the wrong sign.", "Doping only moves the Fermi level in the static crystal's bands, which is crude at 10²¹ per cm³. Phonon drag and polarons are left out, and whether the crystal can be so doped or so heated isn't calculated."], "caution": "Some of these results are doubtful; see the notes after them.", "structure": {"cell": {"a": 5.697, "b": 5.643, "c": 5.714, "beta": 111.72}, "sites": [["Fe", "4e", 0.2126, 0.0087, 0.2038], ["As", "4e", 0.3527, 0.6304, 0.1288], ["S", "4e", 0.1523, 0.1304, 0.8225]], "relaxed_in": "r²SCAN", "starting_structure": "a measured one from the Crystallography Open Database"}, "values": {"seebeck_coefficient_microvolt_per_K": null}, "ground_state": {"method": "r²SCAN", "program": "dft", "energy_above_hull_meV_per_atom": 5, "magnetic_order": "none"}, "notes_on_the_results": {"notes": ["The fit to HSE06's levels misses by more than our check allows. So the figures are only a guide, and aren't counted as this crystal's values.", "The bands are r²SCAN's, corrected by a fit to HSE06's own levels at 64 k-points. Near the edges the fit misses a point that is left out of it by about 35 meV, on average.", "The bands have a gap of 1.25 eV, against a gap of 0.82 eV in r²SCAN with spin–orbit coupling.", "Within 0.3 eV of their top, the valence bands have maxima at the zone-boundary point k = (0.5, 0.5, −0.5) (one valley), at the zone-boundary point k = (0.5, 0.5, −0.5) (one valley, 0.02 eV lower) and at a point near k = (0.57, 0, −0.33) (2 valleys, 0.18 eV lower). Here k is in the reciprocal axes of the conventional cell. Near the valence band's top the fit misses one of HSE06's own levels by 57 meV, so a valley there may be only the fit's, and the holes' masses and coefficients may be well off. Valleys with a barrier of under 15 meV between them count as one.", "The undoped crystal's own electrons and holes change the coefficient by 10 μV/K or more up to 10¹⁸ per cm³ at 900 K, and the second set's often at heavier doping and lower temperature too. Those values hang on the gap, and on giving electrons and holes the same relaxation time.", "The undoped values hang on the gap, and the coefficient above all on the assumption that electrons and holes have the same relaxation time. At 300 and 600 K the gap is too wide for the sums to give them.", "The highest power factor is sought among the dopings of 10¹⁷ to 10²¹ per cm³ that give the coefficient the carriers' own sign, and leave the Fermi level within 0.5 eV of the gap. At 600 and 900 K it is still rising at one of those limits. At 300 K its coefficient is under 100 μV/K in size, so the carriers' own conduction of heat would leave a poor thermoelectric.", "The remaining notes are on the crystal's structure and ground state.", "At its size, the gap in r²SCAN is typically 20 to 40% too narrow, by our tests, and can be under half the real one."]}, "run_times": {"this_property": ["r²SCAN+SOC single point with band energies, 10 runs (12 atoms, 5×5×5 k-mesh): from 19 s (bands at 16 k-points) to 34 s (bands at 85 k-points) on 16 vCPUs (AMD EPYC), summing to 4.6 min.", "Gaussian-process model of a hybrid's correction to the bands, 5 runs: 1 to 4 s each on 4 vCPUs (Intel Xeon), summing to 12 s.", "HSE06+SOC single point with band energies, 4 runs (12 atoms, 3×3×3 k-mesh, light settings): from 2.0 min (bands at 12 k-points) to 3.5 min (bands at 18 k-points) on 16 vCPUs (AMD EPYC), summing to 10 min.", "BoltzTraP2, band interpolation and Boltzmann transport (12 atoms, 11 bands, 406 irreducible k-points): 27 s on 4 vCPUs (Intel Xeon).", "BoltzTraP2, band interpolation and search for valleys (12 atoms, 11 bands, 406 irreducible k-points): 20 s on 4 vCPUs (Intel Xeon).", "Together these used 4.0 vCPU-hours."]}}